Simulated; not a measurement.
{"material": "amorphous Ca₀.₇Ta₀.₃O₁.₄₅ on GaN", "family": "amorphous insulators on GaN and silicon carbide", "design": {"channel": "GaN", "host": "Ca", "guest": "Ta", "share": 0.3, "nitrogen": 0}, "what": "one cell of amorphous Ca₀.₇Ta₀.₃O₁.₄₅", "formula": "Ca28Ta12O58", "method": "Quenched from the melt with the learned potential PET-MAD, which also gave the vibrations, and relaxed with its cell in r²SCAN (our DFT code). The gap with vibrations is from one snapshot, so its difference from the gap at rest is noisy. A gap is at Γ. It passes over one filled level for every 20 anions, and up to as many empty ones that are spread over fewer than ten atoms. Our DFT code is version 0.2.0, and VASP is version 6.6.1, in our patched build r10. PET-MAD gives forces in two ways, as the gradient of its energy and by a quicker direct prediction, which needn't agree with it. This cell was quenched with the gradient, and the glasses in the method's own check against measurements with the direct forces. The optical permittivity is from r²SCAN in VASP.", "check_against_measurements": {"summary": "Barriers for holes were compared with 18 photoemission values from three groups, mostly of simple oxides on GaN. A change of insulator within one group's values was 0.63 eV off, against 1.03 eV for predicting no change, but among the metal oxides alone it was hardly better than predicting no change. Barriers for electrons failed the same check (1.6 eV off, no better than no change), and oxynitrides, the interface's own dipole and the other properties are unchecked.", "properties": {"barrier for holes": {"bar": "missed, with an error in a change of 0.63 eV, where 0.5 was allowed and predicting no change gives 1.03", "least_change_taken_as_resolved": "0.65 eV"}}, "failed": {"barrier for electrons": "an error in a change of 1.63 eV, against a bar of 0.50 and 1.60 for predicting no change"}}, "known_limit": "Against 12 measured cases on GaN and SiC, ten of this method's conduction edges were within about 0.8 eV, as often high as low. MgO's was about 3 eV too low, and that of an oxide of Al and Ti 1.5 eV too high. So a change in the barrier for electrons between insulators was no better than predicting none.", "caveats": ["By our own rule, a cell is partly crystallised if its cations' strongest Bragg peak is over half a perfect crystal's. Glassy ones have 0.15 to 0.4 of it, and some lie between.", "The hybrid's gaps of these glasses can miss those of real films by about 2 eV either way. Silica's is 9.9 eV against a measured 8.9 (Afanas'ev and Stesmans, 2000), and MgO's barriers on GaN are 2.3 eV for holes and 0.1 for electrons, against a measured 1.2 and 2.8 (Supardan and colleagues, 2019)."], "quench_ps": 14.1, "partly_crystallised": false, "density_g_cm3": 4.812, "optical_permittivity_zz": 3.367, "gap_ev": {"r2scan": 4.226, "hse06": 5.232, "dielectric_dependent_pbe0": 6.394, "dielectric_dependent_pbe0_with_vibrations": 6.185}, "cations": {"Ca": {"anions_around": 5.964, "median_bond_angstrom": 2.369}, "Ta": {"anions_around": 5.167, "median_bond_angstrom": 1.946}}, "largest_force_left_ev_angstrom": 0.029, "structure_from_learned_potential": {"lattice_angstrom": [[11.341, 0.0, 0.0], [0.0, 11.341, 0.0], [0.0, 0.0, 11.341]], "sites_fractional": [["Ca", 0.773, 0.614, 0.0924], ["O", 0.4329, 0.5043, 0.4378], ["O", 0.6589, 0.7306, 0.9611], ["Ta", 0.5915, 0.3446, 0.9886], ["Ca", 0.9907, 0.0051, 0.4427], ["Ca", 0.5634, 0.478, 0.2808], ["Ta", 0.3373, 0.5924, 0.0439], ["Ca", 0.031, 0.1276, 0.0338], ["O", 0.6878, 0.536, 0.4413], ["O", 0.3932, 0.0796, 0.7902], ["O", 0.8665, 0.4913, 0.2514], ["Ca", 0.2721, 0.0335, 0.296], ["O", 0.6096, 0.8152, 0.4771], ["Ta", 0.8376, 0.971, 0.1882], ["O", 0.8508, 0.8021, 0.2101], ["Ca", 0.548, 0.0968, 0.1383], ["Ca", 0.2783, 0.1455, 0.6274], ["O", 0.3621, 0.7866, 0.6902], ["Ca", 0.7409, 0.9111, 0.5881], ["Ta", 0.3491, 0.4051, 0.5451], ["O", 0.585, 0.1781, 0.9515], ["O", 0.6044, 0.3676, 0.815], ["Ta", 0.8215, 0.4391, 0.4159], ["O", 0.8589, 0.0747, 0.5773], ["Ta", 0.4897, 0.9325, 0.4426], ["Ca", 0.5734, 0.1731, 0.7336], ["O", 0.6905, 0.9519, 0.1036], ["O", 0.7876, 0.3551, 0.5626], ["Ca", 0.3441, 0.3235, 0.1272], ["Ca", 0.7468, 0.0434, 0.9249], ["Ca", 0.483, 0.677, 0.5631], ["O", 0.7347, 0.3174, 0.3321], ["Ta", 0.7273, 0.7282, 0.8161], ["O", 0.8121, 0.0337, 0.3369], ["Ca", 0.0467, 0.445, 0.6027], ["Ca", 0.0834, 0.9219, 0.8087], ["O", 0.0068, 0.9728, 0.1587], ["Ca", 0.8375, 0.3057, 0.1611], ["O", 0.1247, 0.6872, 0.585], ["O", 0.0409, 0.5226, 0.79], ["Ca", 0.8469, 0.3766, 0.8555], ["O", 0.8968, 0.7849, 0.8013], ["O", 0.1687, 0.3552, 0.2242], ["O", 0.1235, 0.7431, 0.8653], ["O", 0.6377, 0.6549, 0.7004], ["Ta", 0.9321, 0.1369, 0.7153], ["Ca", 0.5481, 0.8082, 0.1163], ["O", 0.9896, 0.3413, 0.4256], ["O", 0.4167, 0.7183, 0.9819], ["O", 0.3449, 0.0108, 0.4901], ["O", 0.7366, 0.4111, 0.0265], ["O", 0.3013, 0.2573, 0.9366], ["Ca", 0.0537, 0.782, 0.1749], ["O", 0.9472, 0.0508, 0.859], ["Ca", 0.7386, 0.7166, 0.3603], ["Ca", 0.0468, 0.5006, 0.1579], ["O", 0.4902, 0.972, 0.2854], ["O", 0.8401, 0.1207, 0.0909], ["O", 0.3914, 0.5262, 0.6629], ["O", 0.6247, 0.6533, 0.2128], ["O", 0.7776, 0.1801, 0.7749], ["O", 0.1974, 0.4563, 0.4614], ["O", 0.0704, 0.637, 0.3168], ["O", 0.2152, 0.6623, 0.1304], ["O", 0.4645, 0.4534, 0.988], ["Ca", 0.7278, 0.1755, 0.4647], ["O", 0.1157, 0.1398, 0.3551], ["Ca", 0.2473, 0.6386, 0.7496], ["Ca", 0.393, 0.3934, 0.8102], ["O", 0.9723, 0.6425, 0.037], ["Ca", 0.4684, 0.8603, 0.8331], ["O", 0.9934, 0.2883, 0.733], ["Ca", 0.2439, 0.8524, 0.5498], ["O", 0.45, 0.9703, 0.9994], ["O", 0.8892, 0.8125, 0.4848], ["O", 0.2365, 0.3509, 0.6762], ["Ca", 0.2808, 0.6137, 0.3338], ["O", 0.1103, 0.8516, 0.3974], ["O", 0.6774, 0.8912, 0.781], ["Ta", 0.1446, 0.3027, 0.3755], ["O", 0.4716, 0.3045, 0.6109], ["O", 0.2962, 0.2587, 0.448], ["O", 0.9235, 0.5682, 0.493], ["O", 0.992, 0.3345, 0.0136], ["Ta", 0.0199, 0.7093, 0.459], ["O", 0.3823, 0.517, 0.1897], ["O", 0.8186, 0.5825, 0.8577], ["Ca", 0.6312, 0.4567, 0.6323], ["O", 0.5881, 0.0428, 0.5346], ["O", 0.0845, 0.0515, 0.6541], ["Ca", 0.1327, 0.3574, 0.8701], ["O", 0.3836, 0.7883, 0.4253], ["O", 0.3379, 0.1265, 0.1302], ["Ta", 0.9852, 0.6534, 0.8732], ["O", 0.2531, 0.5142, 0.9226], ["O", 0.1887, 0.0229, 0.9438], ["Ta", 0.3366, 0.0885, 0.9542], ["O", 0.5465, 0.3019, 0.1498]]}, "structure_after_r2scan": {"lattice_angstrom": [[11.559, -0.082, 0.144], [-0.082, 11.362, -0.321], [0.144, -0.321, 11.104]], "sites_fractional": [["Ca", 0.7694, 0.6131, 0.0815], ["O", 0.4364, 0.4914, 0.4436], ["O", 0.6621, 0.7259, 0.955], ["Ta", 0.5957, 0.345, 0.9793], ["Ca", 0.9969, 0.003, 0.3997], ["Ca", 0.5591, 0.4875, 0.2776], ["Ta", 0.3388, 0.5992, 0.0491], ["Ca", 0.0398, 0.1267, 0.0764], ["O", 0.6856, 0.5327, 0.4378], ["O", 0.3919, 0.0681, 0.7934], ["O", 0.8536, 0.4948, 0.2536], ["Ca", 0.3017, 0.0764, 0.314], ["O", 0.6091, 0.8171, 0.4779], ["Ta", 0.823, 0.9617, 0.1861], ["O", 0.8373, 0.7932, 0.1919], ["Ca", 0.5522, 0.1014, 0.1349], ["Ca", 0.2805, 0.1498, 0.6435], ["O", 0.3587, 0.7862, 0.6928], ["Ca", 0.7472, 0.9216, 0.5798], ["Ta", 0.3404, 0.4011, 0.5491], ["O", 0.5927, 0.1769, 0.9441], ["O", 0.6001, 0.3592, 0.7999], ["Ta", 0.8209, 0.4417, 0.4179], ["O", 0.8911, 0.0709, 0.5603], ["Ta", 0.4927, 0.9323, 0.4455], ["Ca", 0.5666, 0.1608, 0.727], ["O", 0.6836, 0.9513, 0.0929], ["O", 0.7798, 0.3697, 0.5765], ["Ca", 0.3497, 0.337, 0.1201], ["Ca", 0.7552, 0.0431, 0.9164], ["Ca", 0.4795, 0.6798, 0.5642], ["O", 0.7584, 0.3007, 0.3396], ["Ta", 0.7307, 0.7255, 0.8067], ["O", 0.791, 0.012, 0.3438], ["Ca", 0.047, 0.4438, 0.6059], ["Ca", 0.0806, 0.9234, 0.8217], ["O", 0.9926, 0.9648, 0.1832], ["Ca", 0.8275, 0.3055, 0.1468], ["O", 0.1199, 0.6985, 0.5967], ["O", 0.057, 0.5274, 0.7921], ["Ca", 0.8066, 0.3752, 0.7874], ["O", 0.899, 0.7884, 0.8119], ["O", 0.1834, 0.3825, 0.2263], ["O", 0.1181, 0.7492, 0.8831], ["O", 0.6335, 0.6487, 0.6947], ["Ta", 0.9461, 0.1316, 0.7126], ["Ca", 0.5486, 0.8073, 0.116], ["O", 0.9911, 0.3429, 0.42], ["O", 0.4197, 0.717, 0.9765], ["O", 0.3533, 0.015, 0.5011], ["O", 0.7438, 0.407, 0.9996], ["O", 0.2978, 0.2525, 0.9336], ["Ca", 0.0526, 0.7776, 0.1763], ["O", 0.9485, 0.0585, 0.8621], ["Ca", 0.739, 0.7132, 0.3563], ["Ca", 0.036, 0.4937, 0.1619], ["O", 0.4945, 0.9775, 0.2884], ["O", 0.8422, 0.1111, 0.0994], ["O", 0.387, 0.5247, 0.6693], ["O", 0.6225, 0.6545, 0.2084], ["O", 0.778, 0.1609, 0.7489], ["O", 0.1985, 0.4572, 0.4685], ["O", 0.0653, 0.6334, 0.3198], ["O", 0.2232, 0.6774, 0.1401], ["O", 0.4693, 0.4518, 0.9871], ["Ca", 0.7461, 0.1745, 0.4802], ["O", 0.1173, 0.1491, 0.3074], ["Ca", 0.2439, 0.6431, 0.7603], ["Ca", 0.3874, 0.3912, 0.8136], ["O", 0.9692, 0.6302, 0.0385], ["Ca", 0.4735, 0.8586, 0.8327], ["O", 0.9861, 0.291, 0.7328], ["Ca", 0.244, 0.8591, 0.556], ["O", 0.4447, 0.9711, 0.0036], ["O", 0.8842, 0.8041, 0.481], ["O", 0.2284, 0.3508, 0.6805], ["Ca", 0.2716, 0.6146, 0.3375], ["O", 0.1088, 0.8468, 0.4071], ["O", 0.6836, 0.8862, 0.7749], ["Ta", 0.1427, 0.309, 0.3635], ["O", 0.4501, 0.2934, 0.6124], ["O", 0.2827, 0.2514, 0.4396], ["O", 0.926, 0.5636, 0.5028], ["O", 0.0069, 0.3228, 0.0484], ["Ta", 0.0175, 0.7096, 0.4682], ["O", 0.3864, 0.5312, 0.1933], ["O", 0.8244, 0.5813, 0.836], ["Ca", 0.6041, 0.4562, 0.6167], ["O", 0.5928, 0.0462, 0.5407], ["O", 0.0999, 0.0555, 0.6694], ["Ca", 0.1205, 0.3558, 0.8814], ["O", 0.3871, 0.7896, 0.4286], ["O", 0.3543, 0.1449, 0.1344], ["Ta", 0.9839, 0.6538, 0.8742], ["O", 0.2531, 0.5091, 0.9344], ["O", 0.1874, 0.0214, 0.965], ["Ta", 0.3345, 0.0862, 0.9607], ["O", 0.5605, 0.313, 0.1475]]}, "run_times": ["r²SCAN and HSE06 on the channel's crystal in our DFT code (4 atoms): 11 s on 16 vCPUs (Intel Xeon).", "melt and quench of the insulator on the channel with PET-MAD, 10 runs (290 atoms): 857 to 1,846 s each on 16 vCPUs (AMD EPYC, Intel Xeon).", "r²SCAN relaxation of the stack in our DFT code, 10 runs (380 atoms): 488 to 1,270 s each on 16 vCPUs (Intel Xeon).", "melt, quench and vibrations of the glass with PET-MAD, on its energy's gradient, 6 runs (98 atoms): 2,858 to 3,269 s each on 4 vCPUs (AMD EPYC).", "r²SCAN relaxation of the glass in our DFT code, 6 runs (98 atoms): 132 to 413 s each on 16 vCPUs (AMD EPYC, Intel Xeon).", "levels of the glass in our DFT code, once with HSE06 and twice with dielectric-dependent PBE0, 6 runs (98 atoms): 267 to 1,191 s each on 16 vCPUs (AMD EPYC, Intel Xeon)."]}